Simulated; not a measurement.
{"formula": "PbNiMo2O8", "space_group": "P-3m1", "property": "magnetic ground state among collinear orders", "method": {"name": "r²SCAN+U (U = 2.4 eV on Ni and 2.7 eV on Mo)", "program": "dft", "known_error": "On oxides and halides with a U in our tests, it told rightly whether a magnet has a net moment or is an antiferromagnet in 158 of 184, missed measured ordered moments by 0.3 μB on average, and gave an order to 10 of 11 that really have none. Its competing phases and elements may have used any of our builds. Put on one zero, their energies agreed within 0.13 meV per atom in nine of ten, but about one magnetic run in fifty ended in another state."}, "notes": ["The moments are spins alone, and a site's is that within a sphere whose radius is about 0.4 of its atom's shortest bond.", "The values with spin–orbit coupling rest on a further run, with no atom moved and the spins started along c. All the others leave it out.", "In our tests on oxides of divalent Mn or Ni, the gap in r²SCAN with a U was mostly too narrow, by up to 1.8 eV.", "With spin–orbit coupling a gap in r²SCAN+U is usually too narrow, so it needn't be nearer the real one than the gap without."], "caution": "Some of these results are doubtful; see the notes after them.", "values": {"magnetic_order": "ferromagnetic", "kind_of_order_is_decided_in_this_method": false, "net_moment_μB_per_formula_unit": 2.0, "magnetisation_T": 0.12, "site_moments_μB": {"Ni": 1.72}, "with_spin_orbit": {"sizes_of_spin_moments_μB": {"Ni": 1.72}, "net_spin_moment_μB_per_formula_unit": 2.0}, "without_it_on_the_same_k_points": {"sizes_of_spin_moments_μB": {"Ni": 1.72}, "net_spin_moment_μB_per_formula_unit": 2.0}, "list_of_orders": [{"order": "spins opposed in none of the Ni–Ni pairs at 5.72 Å and all at 6.63 Å", "energy_meV_per_magnetic_atom": 0.0}, {"order": "parallel spins", "energy_meV_per_magnetic_atom": 0}, {"order": "spins opposed in 2/3 of the Ni–Ni pairs at 5.72 Å and none at 6.63 Å", "energy_meV_per_magnetic_atom": 1.8}, {"order": "spins opposed in 2/3 of the Ni–Ni pairs at 5.72 Å and all at 6.63 Å", "energy_meV_per_magnetic_atom": 1.8}]}, "structure": {"cell": {"a": 5.724, "c": 6.632}, "sites": [["Pb", "1a", 0, 0, 0], ["Ni", "1b", 0, 0, 0.5], ["Mo", "2d", "1/3", "2/3", 0.2326], ["O", "2d", "1/3", "2/3", 0.9709], ["O", "6i", 0.1616, 0.8384, 0.3105]], "relaxed_in": "r²SCAN+U (U = 2.4 eV on Ni and 2.7 eV on Mo)", "starting_structure": "a calculated one from the Alexandria database"}, "ground_state": {"method": "r²SCAN+U", "program": "dft", "energy_above_hull_meV_per_atom": 53}, "notes_on_the_results": {"notes": ["By their coarse meshes of k-points, the list's energies can be several meV off.", "The magnetic order is undecided, since the lowest states are too close to rank with confidence. One of them has opposed spins and no net moment, and the values are for another.", "This is the lowest state found from six collinear starts. The list's distances and energies, per Ni, are from rougher runs with fewer k-points, on the structure relaxed from parallel spins. With the full k-points, and relaxed only where that promised a gain, the best other state lies within 0.1 meV per Ni of it. The gap depends on the order: in r²SCAN+U and on the same k-points, another state, with opposed spins and no net moment, has a gap that is 0.09 eV wider. The list leaves out further states, from +1.8 up."]}}